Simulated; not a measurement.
{"title": "H₂O breaking the Si–Ge dimer bond of (*GeH)(*Si)₂Si(OH), on Si₀.₅Ge₀.₅(100)-(2×1), with one H on each dimer atom, at site 6", "sort": "cleavage of a dimer bond", "process": "chemical etching, by neutral molecules or atoms in a vacuum, with no ions, light or solvent", "equation": "(*GeH)(*Si)₂Si(OH) + H₂O(g) → (*Si)₂Si(OH)₂ + *GeH₂", "notation": "A star marks an atom that is bound to the rest of the solid, a dot a dangling bond, and (g) one molecule or atom in the gas.", "surface": "Si₀.₅Ge₀.₅(100)-(2×1), with one H on each dimer atom. On the reacting Si atom, OH took the place of H.", "molecules": ["H₂O, water"], "series": [{"series": "A molecule breaks one of a surface atom's bonds (the etchant: H₂O; the surface: Si₀.₅Ge₀.₅(100)-(2×1), with one H on each dimer atom; the site: 6; the bond: to *GeH (a dimer bond); the atom's end groups: (OH); the atom's bonds to the solid: 3)", "what_changes": "the proton's relay", "here": "none"}, {"series": "A molecule breaks one of a surface atom's bonds (the etchant: H₂O; the proton's relay: none; the surface: Si₀.₅Ge₀.₅(100)-(2×1), with one H on each dimer atom; the site: 6; the atom's end groups: (OH); the atom's bonds to the solid: 3; the kind of bond: one to the solid)", "what_changes": "the bond", "here": "to *GeH (a dimer bond)"}, {"series": "A molecule breaks one of a surface atom's bonds (the etchant: H₂O; the proton's relay: none; the surface: Si₀.₅Ge₀.₅(100)-(2×1), with one H on each dimer atom; the site: 6; the bond: to *GeH (a dimer bond); the atom's bonds to the solid: 3)", "what_changes": "the atom's end groups", "here": "(OH)"}, {"series": "A molecule breaks one of a surface atom's bonds (the etchant: H₂O; the proton's relay: none; the atom's end groups: (OH); the atom's bonds to the solid: 3; the kind of bond: one to the solid)", "what_changes": "the surface and its site, and where an atom has unlike bonds the one that breaks", "here": "Si₀.₅Ge₀.₅(100)-(2×1), with one H on each dimer atom; site 6; (*GeH)(*Si)₂Si(OH); bond to *GeH (a dimer bond)"}, {"series": "A molecule breaks one of a surface atom's bonds (the etchant: H₂O; the proton's relay: none; the surface: Si₀.₅Ge₀.₅(100)-(2×1), with one H on each dimer atom; the site: 6; the atom's end groups at first: (OH); the kind of bond: one to the solid; the earlier steps' gas: H₂O)", "what_changes": "the number of earlier steps on that atom, and where an atom has unlike bonds the one that breaks", "here": "0, (*GeH)(*Si)₂Si(OH), bond to *GeH (a dimer bond)"}], "method": {"slab": "The slab was cut from the bulk crystal, with 7 atomic layers and an H-capped back. The lowest 2 layers and their H are held. For this record DFT relaxed all but the 32 held atoms of the slab's 81 (Ge₂₈Si₂₈H₂₄O), in a periodic cell of 11.07 by 11.07 Å at 90° (1.22 nm²) that is 25 Å high. The cell's sides and the held atoms' places were set beforehand, with our DFT code, another plane-wave PAW code.", "dft": "Plane-wave PAW DFT in VASP 6.6.1, with a cutoff of 500 eV, a 2×2 mesh of k-points shifted from Γ by 0.5 and 0.5 of a step, Gaussian smearing of 0.01 eV and a dipole correction. Each gas is one molecule in a box, at the same cutoff. The PAW datasets are VASP's Ge_GW, Ge_d, H_GW, O_GW_new and Si, whose projectors are applied in real space on slabs. Of an element's two, the one with the d shell as valence is for its atoms in the bonds that the search named, those that leave, those bound to N, O or F before the step, and a gas's. Structures were converged on r²SCAN+rVV10's own forces, to 0.03 eV/Å unless a doubt says otherwise, by our optimiser, in which a learned potential only chooses the next point. Each energy is then a single point from a fresh start, with its total moment held at a whole number. Where a closed shell on a slab had orbitals that polarise easily, or a narrow gap, a start with opposed moments was tried too, and a triplet if that won, if the gap was narrow or, in r²SCAN+rVV10, if one atom had filled and empty levels close together. A molecule with a small gap was tried at other total moments. Other methods began from r²SCAN+rVV10's moments, and on a slab kept an open shell's total. The lowest state is given, and that search can miss a lower one. The values in HSE06-D3(BJ), rev-vdW-DF2 and RPBE are such single points on r²SCAN+rVV10's structures, and not those methods' own minima or saddles. RPBE has no dispersion term, so can put a state that dispersion binds, as it does a large adsorbed molecule, far too high. Short launches in RPBE start each run, seed its spins, and print the charges of r²SCAN+rVV10's orbitals, which they then hold still. Their energies and forces, of which VASP can warn, aren't used. HSE06's exact exchange is on VASP's coarser grid (PRECFOCK = Fast), which by an estimate puts about 1% of such cases off by 0.02 to 0.05 eV, or over 10% of a small value.", "search": "Paths were searched with the potential PET-MAD (PET-MAD-S 1.6, learned from r²SCAN without spin), with D3(BJ) added. From 1 choice of reacting atoms it relaxed 112 poses with the bonds half made, tried to climb from 16 of them to saddles, and drove the bonds from 10 other starts, and found 23 paths, repeats included. 2 of the lowest paths were then tried in DFT. The record gives one that runs downhill from the gas if there is one, and otherwise the lowest, preferring those without side reactions. Each saddle has a negative curvature in DFT, and was followed down on both sides. A lower path, or another reaction altogether, may exist. Any barrier between the gas and the path's start wasn't searched for in DFT. Beside those counts, a second search from 32 new starts, with another learned potential, offered DFT no further path. The lowest product was also sought by a second search, from new starts. DFT also relaxed an adsorbed form that an earlier search had met on this surface, for this step or another. That gave the adsorbed complex.", "clusters": "A value “on a cluster” is the slab's in HSE06-D3(BJ), plus the named method's less HSE06-D3(BJ)'s on H16Ge3O2Si6, which is cut from each structure around the reacting atoms, with H on its 12 cut bonds. A gas is its own cluster. Those runs are PySCF's, all-electron and scalar-relativistic (X2C), with density fitting and no counterpoise correction. The functionals are in x2c-TZVPPall with added diffuse functions, and the VV10 and rVV10 terms are evaluated on densities that were converged without them. Whatever the cluster leaves out, such as most of a molecule's binding by dispersion, stays the hybrid's. As a test of the cut, the change from r²SCAN+rVV10 to HSE06-D3(BJ) in the barrier differs by 0.01 eV between cluster and slab, or 1% of that value. In six steps of deposition, ωB97M-V's values on a cluster lay a mean 0.07 eV (6%) from its values on the whole slab in our DFT code, mostly binding more, and 0.19 eV (25%) for one adsorption.", "zero_point_terms": "They are harmonic, from the vibrations of 12 atoms at and around the reacting bonds, with all the others held. DFT's are from central differences of 0.03 Å, which soften the turning of an X–H, so that a free H₂'s or HF's reads up to about 200i cm⁻¹. "}, "known_errors": ["Where 17 saddles from the same search were set against experiments, mostly for small molecules on silicon and metals, r²SCAN+rVV10's energy from the gas was off by 0.38 eV on average (70% of their mean size), and too low in 16. Against seven measured activation energies of eliminations from silanes, halodisilanes and germanes in the gas, r²SCAN+rVV10 with zero-point terms was off by 0.18 eV on average (8%), and missed our mark on the changes between like reactions (0.28 eV off, or about 100% of their mean size). On those molecules ωB97M-V (7%) and CCSD(T) (5%) met our marks. The highest step of one atom's removal didn't predict the measured activation energies of eight whole etches of Si and SiO₂, and missed our mark. Three of those, all by halogens or their atoms, had a stage for which no path to a stable product was found, and the other five were off by 0.8 eV on average (about 80%). These checks, and any counts of repeated searches, are from calculations in our DFT code, another code. The quickest 26 of 28 steps that were searched afresh in both codes had the same sort of outcome, though in one a search found only a part of the path. Their r²SCAN+rVV10 barriers and other energies differed by a mean 0.018 eV (under 2%), and by at most 0.05 eV but for two reaction energies (0.13 and 0.28 eV), whose searches probably found different products. The other 2 weren't compared.", "In a random 44 steps with a whole barrier, a harder search from another seed moved that by a mean 0.04 eV (3%), and lowered no highest saddle by over 0.05 eV, but in two it found only a barrier 0.3 or 0.5 eV (5 or 48%) higher. Of eight with a partial or stray path, it lowered one by 1.05 eV (75% of those barriers' mean). Of 11 with no barrier, it gave a saddle in one. ", "Energies are electronic ones, extrapolated to no smearing, with no zero-point, thermal or entropy terms and no spin–orbit coupling. They hold for this slab and coverage, and the slab's size wasn't varied for this case."], "doubts": ["The alloy is one random arrangement, with each layer half Ge and every dimer Si–Ge, whereas Ge gathers at a real face."], "reacting_bonds": {"mechanism_searched": "The reacting Si atom gains OH, and the Ge atom from which it parts gains H.", "site_and_mechanism": "directly", "bonds_to_form": ["Si55–O82", "Ge54–H83"], "bonds_to_break": ["O82–H83", "Si55–Ge54"]}, "outcome": "One saddle was found on the path.", "values": [{"quantity": "barrier", "definition": "The energy of the saddle less that of the adsorbed complex. The path itself starts 0.16 eV above the latter, and no barrier between those two was calculated.", "eV": {"r²SCAN+rVV10": 1.17, "HSE06-D3(BJ)": 1.23, "rev-vdW-DF2": 1.12, "RPBE": 1.36, "ωB97M-V on a cluster": 1.21}, "agreement": "The slab's 3 methods with dispersion span 0.11 eV, or 9% of r²SCAN+rVV10's value.", "zero_point_term_to_add_eV": {"r²SCAN+rVV10": -0.01}}, {"quantity": "saddle's energy from the gas", "definition": "The energy of the saddle less that of the reactants apart. It's negative where the saddle lies below the gas's level.", "eV": {"r²SCAN+rVV10": 0.66, "HSE06-D3(BJ)": 0.76, "rev-vdW-DF2": 0.66, "RPBE": 1.22, "ωB97M-V on a cluster": 0.76}, "agreement": "The slab's 3 methods with dispersion agree on the sign, and span 0.10 eV, or 15% of r²SCAN+rVV10's value. RPBE, without dispersion, has the same sign as r²SCAN+rVV10.", "zero_point_term_to_add_eV": {"r²SCAN+rVV10": 0.07}}, {"quantity": "reverse barrier", "definition": "The energy of the saddle less that of the path's end.", "eV": {"r²SCAN+rVV10": 1.69, "HSE06-D3(BJ)": 1.65, "rev-vdW-DF2": 1.55, "RPBE": 1.57, "ωB97M-V on a cluster": 1.81}, "agreement": "The slab's 3 methods with dispersion span 0.14 eV, or 8% of r²SCAN+rVV10's value.", "zero_point_term_to_add_eV": {"r²SCAN+rVV10": 0.07}}, {"quantity": "adsorption energy", "definition": "The energy of the adsorbed complex less that of the reactants apart. It's negative where the gas binds, before it reacts. Only places near the reacting sites were searched.", "eV": {"r²SCAN+rVV10": -0.51, "HSE06-D3(BJ)": -0.48, "rev-vdW-DF2": -0.47, "RPBE": -0.14, "ωB97M-V on a cluster": -0.46}, "agreement": "The slab's 3 methods with dispersion agree on the sign, and span 0.04 eV, or 8% of r²SCAN+rVV10's value. RPBE, without dispersion, has the same sign as r²SCAN+rVV10.", "zero_point_term_to_add_eV": {"r²SCAN+rVV10": 0.08}}, {"quantity": "reaction energy", "definition": "The energy of the path's end less that of the reactants apart. It's negative where the step releases energy. The product is the minimum in which this path ends, and may not be the lowest.", "eV": {"r²SCAN+rVV10": -1.03, "HSE06-D3(BJ)": -0.89, "rev-vdW-DF2": -0.89, "RPBE": -0.35, "ωB97M-V on a cluster": -1.06}, "agreement": "The slab's 3 methods with dispersion agree on the sign, and span 0.14 eV, or 14% of r²SCAN+rVV10's value. RPBE, without dispersion, has the same sign as r²SCAN+rVV10.", "zero_point_term_to_add_eV": {"r²SCAN+rVV10": 0.0}}], "rate_constants": {"about": "log₁₀ of rates in s⁻¹ over one saddle at one site, by harmonic transition-state theory. Each takes its method's energies, and r²SCAN+rVV10's quantum vibrations of the atoms that the zero-point terms cover, with those under 50 cm⁻¹ raised to that. The spread is that of the methods with dispersion. It isn't the whole error, since tunnelling, other paths, anharmonic motion and the other atoms' entropy are left out. None is given where a barrier is too low for the theory, or from a molecule that the method binds by under 3kT. They haven't been checked against measurements, and aren't rates of growth or etching.", "tables": [{"of": "From the gas over the saddle. It's for a free site and an ideal gas at 1 Torr, and holds while adsorbed molecules mostly desorb again. None is given where they would mostly fill the site.", "rates": [{"celsius": 25, "log10_per_second": {"r²SCAN+rVV10": -9.9, "HSE06-D3(BJ)": -11.5, "rev-vdW-DF2": -9.8, "RPBE": -19.3, "ωB97M-V on a cluster": -11.5}, "spread_in_decades": 1.7}, {"celsius": 250, "log10_per_second": {"r²SCAN+rVV10": -4.8, "HSE06-D3(BJ)": -5.7, "rev-vdW-DF2": -4.7, "RPBE": -10.1, "ωB97M-V on a cluster": -5.7}, "spread_in_decades": 1.0}, {"celsius": 600, "log10_per_second": {"r²SCAN+rVV10": -2.0, "HSE06-D3(BJ)": -2.5, "rev-vdW-DF2": -1.9, "RPBE": -5.1, "ωB97M-V on a cluster": -2.5}, "spread_in_decades": 0.6}]}, {"of": "From the adsorbed complex over the saddle. The molecule can desorb instead, so this doesn't rank gases by how readily they react.", "rates": [{"celsius": 25, "log10_per_second": {"r²SCAN+rVV10": -8.0, "HSE06-D3(BJ)": -9.0, "rev-vdW-DF2": -7.1, "RPBE": null, "ωB97M-V on a cluster": -8.6}, "spread_in_decades": 1.9}, {"celsius": 250, "log10_per_second": {"r²SCAN+rVV10": 0.3, "HSE06-D3(BJ)": -0.3, "rev-vdW-DF2": 0.8, "RPBE": null, "ωB97M-V on a cluster": -0.1}, "spread_in_decades": 1.1}, {"celsius": 600, "log10_per_second": {"r²SCAN+rVV10": 4.7, "HSE06-D3(BJ)": 4.3, "rev-vdW-DF2": 5.0, "RPBE": null, "ωB97M-V on a cluster": 4.5}, "spread_in_decades": 0.7}]}, {"of": "Backwards from the path's end over the saddle.", "rates": [{"celsius": 25, "log10_per_second": {"r²SCAN+rVV10": -17.6, "HSE06-D3(BJ)": -16.9, "rev-vdW-DF2": -15.1, "RPBE": -15.5, "ωB97M-V on a cluster": -19.7}, "spread_in_decades": 4.6}, {"celsius": 250, "log10_per_second": {"r²SCAN+rVV10": -4.8, "HSE06-D3(BJ)": -4.4, "rev-vdW-DF2": -3.4, "RPBE": -3.6, "ωB97M-V on a cluster": -6.0}, "spread_in_decades": 2.6}, {"celsius": 600, "log10_per_second": {"r²SCAN+rVV10": 2.0, "HSE06-D3(BJ)": 2.2, "rev-vdW-DF2": 2.8, "RPBE": 2.7, "ωB97M-V on a cluster": 1.3}, "spread_in_decades": 1.5}]}]}, "notes": ["A separate search over sites and conformers found no product of this equation alone that lies more than 0.05 eV below this path's."], "states": {"about": "All of these are r²SCAN+rVV10's, unless a key names another method. An atom's number is its place in the cell, and a bonded neighbour is any atom within about 1.3 times the sum of the covalent radii, which at a saddle can be a mere contact. Energies count from the surface before the step, with any arriving gas far away. An imaginary wavenumber is from DFT's curvature along a direction that the optimiser's model gave, so its size is roughly a lower limit. Stiff vibrations are the harmonic ones above 1300 cm⁻¹, of the atoms around the reacting bonds alone. A slab's gap and edges are those of the whole thin slab at its k-points, surface states and underside included, so they aren't the material's own. Those points omit Γ, so they can overstate even the slab's gap, and serve only to compare states. Where a molecule has no bound empty level, its LUMO is a state of its box. The dipole is the whole cell's, and is positive where its positive end is on top. Bader's charges are left out where their basins were doubtful, and on a slab with covalent bonds between like atoms, where their signs can mislead. Hirshfeld's are on another scale, and are usually several times smaller. ", "in_order": [{"state": "the surface before the step", "is": "a minimum", "lengths_Å": {"Si55–Ge54": 2.47}, "stiff_vibrations_per_cm": [2046, 3807], "bonded_neighbours_Å": {"Ge54": "H78 1.54, Si43 2.39, Si55 2.47, Ge46 2.44", "Si55": "O80 1.66, Si47 2.35, Si48 2.36, Ge54 2.47"}, "hirshfeld_charges_e": {"Ge54": 0.04, "Si55": 0.17}, "gap_eV": {"r²SCAN+rVV10": 1.62, "HSE06-D3(BJ)": 2.01}, "band_edges_from_the_vacuum_eV": {"r²SCAN+rVV10": {"highest_filled": -4.98, "lowest_empty": -3.36}, "HSE06-D3(BJ)": {"highest_filled": -5.2, "lowest_empty": -3.19}}, "dipole_e_Å": 0.06}, {"state": "the arriving gas", "is": "a molecule of H₂O", "lengths_Å": {"O82–H83": 0.96}, "stiff_vibrations_per_cm": [1629, 3778, 3882], "bonded_neighbours_Å": {"O82": "H83 0.96, H84 0.96", "H83": "O82 0.96"}, "hirshfeld_charges_e": {"O82": -0.31, "H83": 0.15}, "homo_lumo_gap_eV": {"r²SCAN+rVV10": 7.19, "HSE06-D3(BJ)": 7.95}}, {"state": "the adsorbed complex", "is": "a minimum off the path, the lowest that was found with the gas whole, which may lie at another site", "energy_eV": -0.51, "lengths_Å": {"O82–H83": 0.96, "O82–H81": 1.75, "H84–Ge52": 2.95}, "stiff_vibrations_per_cm": [1591, 2061, 3430, 3707, 3815], "bonded_neighbours_Å": {"Ge52": "H76 1.55, Ge45 2.45, Ge44 2.45, Si49 2.45", "H81": "O80 0.98", "O82": "H83 0.96, H84 0.97", "H83": "O82 0.96", "H84": "O82 0.97"}, "hirshfeld_charges_e": {"Ge52": 0.06, "H81": 0.11, "O82": -0.23, "H83": 0.15, "H84": 0.13}, "gap_eV": {"r²SCAN+rVV10": 1.63, "HSE06-D3(BJ)": 2.03}, "dipole_e_Å": -0.12}, {"state": "the path's start", "is": "a minimum", "energy_eV": -0.35, "lengths_Å": {"Si55–O82": 3.44, "Ge54–H83": 3.2, "O82–H83": 0.96, "Si55–Ge54": 2.46}}, {"state": "the saddle", "is": "a saddle", "energy_eV": 0.66, "lengths_Å": {"Si55–O82": 1.89, "Ge54–H83": 2.34, "O82–H83": 0.99, "Si55–Ge54": 3.1}, "angles_deg": {"H83–O82–Si55": 108, "Ge54–Si55–O82": 71, "O82–H83–Ge54": 128, "Si55–Ge54–H83": 50}, "stiff_vibrations_per_cm": [1437, 1914, 3265, 3651, 3715], "bonded_neighbours_Å": {"Ge54": "H78 1.57, Si43 2.38, Ge46 2.43", "Si55": "O80 1.68, O82 1.89, Si47 2.34, Si48 2.36", "O82": "H84 0.97, H83 0.99, Si55 1.89", "H83": "O82 0.99"}, "hirshfeld_charges_e": {"Ge54": -0.05, "Si55": 0.24, "O82": -0.13, "H83": 0.14}, "gap_eV": {"r²SCAN+rVV10": 1.61, "HSE06-D3(BJ)": 2.01}, "dipole_e_Å": 0.38}, {"state": "the path's end", "is": "a minimum", "energy_eV": -1.03, "lengths_Å": {"Si55–O82": 1.64, "Ge54–H83": 1.53, "O82–H83": 2.56, "Si55–Ge54": 4.31}, "stiff_vibrations_per_cm": [2038, 2130, 3749, 3796], "bonded_neighbours_Å": {"Ge54": "H83 1.53, H78 1.55, Si43 2.39, Ge46 2.43", "Si55": "O82 1.64, O80 1.65, Si47 2.35, Si48 2.37", "O82": "H84 0.96, Si55 1.64", "H83": "Ge54 1.53"}, "hirshfeld_charges_e": {"Ge54": 0.11, "Si55": 0.29, "O82": -0.28, "H83": -0.06}, "gap_eV": {"r²SCAN+rVV10": 1.72, "HSE06-D3(BJ)": 2.11}, "dipole_e_Å": 0.03}]}, "structures": {"about": "Positions in Å of the reacting groups and the atoms that hold them, with the vacuum along +z. The minima and saddles are r²SCAN+rVV10's. The slab is periodic in its plane, so two bonded atoms may be printed a cell apart.", "the path's start": "Si43 4.10 9.77 13.84; Ge46 1.28 6.98 13.96; Si47 -1.30 9.60 13.95; Si48 1.46 12.36 13.80; Ge54 2.28 8.88 15.11; Si55 0.51 10.60 15.07; H78 2.70 8.58 16.57; O80 0.10 11.06 16.62; O82 -0.12 8.36 17.59; H83 0.78 8.10 17.83; H84 -0.09 9.32 17.53", "the saddle": "Si43 4.09 9.73 13.86; Ge46 1.33 7.01 13.97; Si47 -1.32 9.59 13.93; Si48 1.48 12.35 13.82; Ge54 2.31 8.87 15.19; Si55 0.07 11.02 15.16; H78 3.00 8.24 16.45; O80 -0.88 12.17 15.94; O82 0.35 10.43 16.94; H83 1.21 9.94 16.96; H84 0.29 11.16 17.58", "the path's end": "Si43 4.13 9.74 13.86; Ge46 1.31 6.95 13.97; Si47 -1.34 9.65 13.94; Si48 1.42 12.39 13.84; Ge54 3.06 8.09 15.22; Si55 -0.03 11.11 15.21; H78 4.14 7.00 15.35; O80 -0.91 12.12 16.17; O82 0.79 10.15 16.26; H83 2.72 8.50 16.65; H84 1.22 10.59 17.01"}, "run_times": ["relaxations with the learned potential PET-MAD and D3(BJ) (81 atoms): 44 s on 8 vCPUs (AMD EPYC).", "search for the step's paths with the learned potential PET-MAD and D3(BJ) (84 atoms): 1,569 s on 16 vCPUs (AMD EPYC).", "starts for a second search with the learned potential PET-MAD and D3(BJ) (84 atoms): 258 s on 8 vCPUs (AMD EPYC).", "searches for saddles and their ends with a learned potential, and not DFT (84 atoms): 69 s on one shared H100.", "search for the lowest product with the learned potential PET-MAD and D3(BJ) (84 atoms): 217 s on 16 vCPUs (AMD EPYC).", "first guesses at the step's saddles with the learned potential PET-MAD and D3(BJ) (84 atoms): 321 s on 16 vCPUs (AMD EPYC).", "relaxations with a learned potential, and not DFT (84 atoms): 29 s on one shared H100.", "checks of the proposed structures with the learned potential PET-MAD and D3(BJ) (84 atoms): 18 s on 8 vCPUs (Intel Xeon).", "single points of a molecule or a capped cluster in HSE06-D3(BJ), ωB97M-V, r²SCAN+rVV10, in a triple-zeta basis, in PySCF, 4 runs (24 to 27 atoms): 247 to 340 s each on 16 vCPUs (AMD EPYC).", "single points of a molecule or a capped cluster in HSE06-D3(BJ), ωB97M-V, r²SCAN+rVV10, in a triple-zeta basis, in PySCF (3 atoms): 12 s on 8 vCPUs (AMD EPYC)."]}